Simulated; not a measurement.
{"material": "amorphous SiO₂/largely crystalline HfO₂ with an oxide layer of 50% Eu and 50% La", "family": "dipole layers between amorphous silica and largely crystalline hafnia", "design": {"dopant": "La", "codopant": "Eu", "share": 50}, "added_cations_1e14_per_cm2": {"Eu": 3.63, "La": 3.63}, "method": "Learned potentials made this structure. NEP89 quenched the two films, and PET-MAD relaxed them, and then, with every mass set to 25 u, melted the middle of the stack at 5000 K, held it at 3200 K for 4.5 ps, cooled it to 1400 K in 9 ps and then to 100 K, and relaxed it. r²SCAN in VASP at 420 eV (PAW, Γ point, dipole correction) then relaxed it for up to 12 steps, towards 0.12 eV/Å. Atoms tagged 0 stayed where the potentials put them, and those tagged 2 moved as one body. A threshold shift is the vacuum step of a blank, which is the same stack with a layer of HfO₂, less this stack's. The learned potential is poor for open 4f shells, so it melted Y in place of Eu, and only the DFT relaxation tells the two apart. There Eu is trivalent, with its 4f electrons held in the core, so their levels are left out of the gap. Our DFT code has no PAW file of Eu, Gd or Yb with 4f in the core, so VASP calculated these cells. The undoped ones are our DFT code's.", "check_against_measurements": "This method missed its check: for six elements, differences between mean shifts were 0.32 V off, where 0.25 was allowed and predicting no change gives 0.44. That supports a large change's direction, and not its size. The other quantities are unchecked. No measured shift was compared for Eu.", "limits": "There is no silicon channel, gate metal or fixed charge, and the layer was put at the interface by hand. The potentials have no explicit long-range electrostatics. PET-MAD's energies favour large dipoles more than r²SCAN's do, so it probably exaggerates differences between layers. The slab's free faces can set its gap. The melt's height is fixed by an assumed volume for each oxide, which the added thickness mostly repeats.", "note": "This is one small glass. Its step scatters from glass to glass by 0.6 to 1.2 V, depending on the layer, so only the mean of many is a prediction. A state's shares are of its weight inside VASP's PAW spheres, and another division would give other shares.", "zero_of_the_shifts": "The blank only adds HfO₂ to HfO₂, which should shift nothing, yet its vacuum step lies 0.26 ± 0.05 V from that of the stack with no layer, for an unknown cause. So the zero of these shifts is unsure by about that much, and those from the blank were mostly more negative than the measured ones.", "threshold_shift_of_all_cells_V": {"mean": -0.536, "standard_error": 0.068, "cells": 127, "mean_from_the_stack_with_no_layer": -0.275}, "r2SCAN": {"vacuum_step_hafnia_less_silica_eV": -1.024, "slab_gap_eV": 4.015, "highest_filled_state_shares": {"O": 0.9, "Si": 0.0, "Hf": 0.04, "Eu": 0.03, "La": 0.03}, "lowest_empty_state_shares": {"O": 0.15, "Si": 0.0, "Hf": 0.82, "Eu": 0.01, "La": 0.01}, "threshold_shift_V": -0.767, "largest_force_left_eV_per_angstrom": 1.121, "dopants": {"Eu": {"effective_coordination_number": 5.92, "oxygen_bond_angstrom": 2.342, "share_of_its_oxygens_on_Si": 0.15, "share_of_its_oxygens_on_Hf": 0.75}, "La": {"effective_coordination_number": 5.59, "oxygen_bond_angstrom": 2.467, "share_of_its_oxygens_on_Si": 0.42, "share_of_its_oxygens_on_Hf": 0.58}}, "Si_O_Si_bridges": 43, "oxygens_on_one_Si": 10, "O_O_bonds": 0}, "structure_from_the_learned_potentials": {"cell_angstrom": [10.5, 10.5, 29.0], "elements": "O O Si O Si O Si O O O O Si O Si O O Si O O O O O O Si O O O O Si O O O Si Si Si O O Si O O Si O Si O O Si Si O O Si O Si Si O Si Si O O O O O O O O O O O Si O O Si Si Hf O O Hf O Hf Hf O O O O O O Hf O Hf O O O O O Hf Hf O Hf Hf O O Hf Hf O O Hf Hf Hf O O Hf O Hf O O O O O O Hf Hf O O O Hf O Hf O O O O O O O O O O O O Hf O O O Hf Hf O O O O O O Eu La O O Eu Eu La O O O O Eu La La", "tags": "11100011000100101010111111001111011110100100110001010000101110011011010122222211221222221121222212211121121121211122221212121121112111112112112111111111111111111111", "positions_angstrom": [[7.28, 2.784, 10.168], [2.718, 5.173, 9.69], [1.939, 4.813, 11.078], [10.055, 2.446, 8.812], [4.059, 4.326, 5.862], [10.076, 6.903, 7.654], [1.822, 7.739, 11.157], [1.26, 0.849, 16.444], [9.13, 8.247, 5.776], [6.52, 6.773, 7.617], [8.006, 0.011, 5.708], [4.472, 9.204, 10.57], [5.602, 4.932, 5.796], [1.937, 6.441, 5.554], [1.197, 7.692, 9.625], [5.473, 0.71, 6.445], [7.341, 5.003, 12.288], [7.048, 4.171, 7.849], [6.419, 9.843, 14.144], [9.766, 10.467, 7.56], [8.866, 0.072, 9.889], [5.554, 8.342, 9.708], [3.807, 0.009, 9.853], [3.059, 1.35, 9.332], [5.282, 4.731, 9.49], [7.421, 9.182, 11.689], [3.003, 5.303, 5.016], [2.064, 6.485, 7.18], [3.126, 5.995, 15.579], [8.054, 3.542, 12.588], [3.807, 2.763, 9.564], [5.775, 4.891, 12.738], [3.913, 1.186, 6.289], [8.607, 9.111, 10.592], [6.822, 4.227, 9.51], [5.012, 9.887, 11.99], [1.56, 6.246, 11.758], [9.46, 9.825, 6.07], [7.481, 5.248, 10.641], [7.665, 1.368, 7.902], [1.809, 9.397, 5.812], [8.168, 7.962, 9.522], [6.841, 5.403, 6.794], [6.835, 9.361, 7.821], [9.785, 8.547, 11.521], [0.291, 2.492, 10.28], [6.793, 7.977, 8.676], [0.389, 10.054, 5.286], [3.007, 0.001, 5.579], [6.533, 10.17, 12.563], [3.948, 2.685, 5.57], [3.829, 4.282, 8.948], [1.074, 7.456, 8.015], [0.328, 6.162, 5.249], [9.141, 1.09, 8.576], [9.542, 6.713, 6.127], [3.824, 7.226, 14.772], [3.537, 4.511, 7.343], [10.131, 7.705, 14.177], [7.1, 1.172, 12.24], [6.176, 3.956, 18.064], [3.166, 1.264, 7.734], [1.465, 8.93, 7.375], [0.583, 4.029, 10.613], [3.378, 8.102, 10.945], [2.218, 7.992, 5.05], [2.917, 1.464, 18.386], [8.053, 2.306, 11.552], [8.254, 5.712, 6.014], [1.593, 1.505, 10.074], [6.946, 0.243, 6.951], [10.416, 8.841, 13.023], [9.891, 8.902, 23.546], [2.888, 2.405, 21.978], [8.136, 4.809, 23.973], [8.14, 0.995, 22.458], [9.886, 2.407, 21.975], [4.638, 0.995, 22.461], [4.616, 5.364, 18.625], [4.641, 9.076, 20.01], [2.888, 7.653, 21.961], [1.139, 10.047, 23.978], [8.165, 1.317, 20.364], [8.142, 10.051, 23.979], [9.89, 5.126, 22.158], [6.39, 8.904, 23.55], [6.388, 10.38, 22.169], [1.141, 6.241, 22.441], [6.406, 9.402, 18.16], [9.881, 1.387, 18.377], [4.636, 10.051, 23.984], [8.058, 6.506, 16.212], [9.894, 7.653, 21.958], [2.89, 3.658, 23.559], [6.389, 3.662, 23.554], [8.137, 2.365, 23.93], [2.893, 2.762, 19.9], [9.888, 3.66, 23.557], [9.891, 10.38, 22.162], [3.041, 4.52, 14.81], [4.69, 0.087, 18.56], [7.949, 5.336, 18.127], [4.641, 2.363, 23.934], [8.021, 5.951, 13.399], [6.393, 7.927, 19.812], [1.14, 0.994, 22.457], [9.902, 2.63, 19.96], [1.197, 6.48, 20.227], [1.139, 7.605, 23.917], [1.34, 5.308, 18.238], [1.14, 4.803, 23.974], [6.583, 2.417, 16.587], [2.939, 6.6, 18.452], [4.69, 6.561, 20.326], [6.389, 5.127, 22.153], [8.142, 7.611, 23.912], [6.385, 2.406, 21.974], [2.891, 5.124, 22.16], [2.855, 8.005, 19.836], [8.14, 6.244, 22.439], [1.643, 6.207, 16.252], [4.641, 4.808, 23.975], [3.039, 4.01, 18.182], [2.889, 8.902, 23.549], [9.55, 9.34, 17.75], [8.114, 0.006, 18.655], [1.135, 2.36, 23.931], [4.66, 3.872, 20.142], [4.857, 0.917, 16.578], [4.65, 1.324, 20.281], [6.391, 7.656, 21.96], [9.912, 5.969, 18.083], [1.014, 3.811, 19.697], [6.489, 1.445, 18.48], [1.178, 1.294, 20.281], [0.745, 3.72, 16.676], [4.643, 7.61, 23.912], [8.018, 6.442, 20.124], [6.407, 2.8, 19.932], [2.889, 10.378, 22.165], [2.749, 3.846, 12.014], [1.139, 9.101, 19.732], [4.64, 6.242, 22.44], [1.299, 0.138, 18.402], [3.413, 1.535, 14.367], [3.016, 9.464, 18.05], [8.084, 9.098, 20.066], [8.273, 3.795, 19.574], [5.707, 3.422, 15.167], [8.311, 3.689, 16.586], [9.864, 7.752, 19.676], [9.942, 5.673, 15.18], [7.988, 0.883, 16.356], [1.464, 8.76, 12.431], [2.77, 2.59, 16.314], [9.918, 2.042, 16.295], [8.492, 9.145, 15.481], [9.649, 1.99, 11.343], [9.795, 10.125, 13.797], [4.387, 5.632, 16.601], [6.303, 6.563, 18.266], [4.232, 3.348, 13.37], [4.016, 10.006, 14.876], [6.078, 5.862, 14.966]]}, "structure_after_r2SCAN": {"cell_angstrom": [10.5, 10.5, 29.0], "elements": "O O Si O Si O Si O O O O Si O Si O O Si O O O O O O Si O O O O Si O O O Si Si Si O O Si O O Si O Si O O Si Si O O Si O Si Si O Si Si O O O O O O O O O O O Si O O Si Si Hf O O Hf O Hf Hf O O O O O O Hf O Hf O O O O O Hf Hf O Hf Hf O O Hf Hf O O Hf Hf Hf O O Hf O Hf O O O O O O Hf Hf O O O Hf O Hf O O O O O O O O O O O O Hf O O O Hf Hf O O O O O O Eu La O O Eu Eu La O O O O Eu La La", "tags": "11100011000100101010111111001111011110100100110001010000101110011011010122222211221222221121222212211121121121211122221212121121112111112112112111111111111111111111", "positions_angstrom": [[7.199, 2.726, 10.127], [2.767, 5.221, 9.701], [1.926, 4.906, 11.077], [10.055, 2.446, 8.812], [4.059, 4.326, 5.862], [10.076, 6.903, 7.654], [1.908, 7.821, 11.088], [2.069, 1.362, 15.86], [9.13, 8.247, 5.776], [6.52, 6.773, 7.617], [8.006, 0.011, 5.708], [4.507, 9.218, 10.551], [5.602, 4.932, 5.796], [1.937, 6.441, 5.554], [1.218, 7.72, 9.598], [5.473, 0.71, 6.445], [7.734, 5.224, 11.987], [7.048, 4.171, 7.849], [6.632, 9.77, 14.066], [9.766, 10.467, 7.56], [8.783, 0.166, 9.892], [5.601, 8.369, 9.702], [3.775, 0.015, 9.867], [3.047, 1.362, 9.337], [5.326, 4.705, 9.578], [7.513, 9.095, 11.7], [3.003, 5.303, 5.016], [2.064, 6.485, 7.18], [3.64, 6.798, 14.988], [7.787, 3.619, 12.459], [3.812, 2.781, 9.559], [6.196, 5.749, 12.305], [3.913, 1.186, 6.289], [8.637, 9.173, 10.54], [6.878, 4.187, 9.455], [5.109, 9.921, 11.909], [1.554, 6.363, 11.744], [9.46, 9.825, 6.07], [7.839, 5.192, 10.329], [7.665, 1.368, 7.902], [1.809, 9.397, 5.812], [8.21, 8.005, 9.487], [6.841, 5.403, 6.794], [6.835, 9.361, 7.821], [9.981, 8.943, 11.375], [0.292, 2.569, 10.267], [6.793, 7.977, 8.676], [0.389, 10.054, 5.286], [3.007, 0.001, 5.579], [6.608, 10.14, 12.501], [3.948, 2.685, 5.57], [3.859, 4.306, 8.958], [1.074, 7.456, 8.015], [0.328, 6.162, 5.249], [9.141, 1.09, 8.576], [9.542, 6.713, 6.127], [4.116, 8.171, 14.289], [3.537, 4.511, 7.343], [10.315, 8.266, 13.947], [7.166, 1.146, 12.217], [6.882, 4.92, 17.432], [3.166, 1.264, 7.734], [1.465, 8.93, 7.375], [0.587, 4.119, 10.56], [3.486, 8.019, 10.835], [2.218, 7.992, 5.05], [3.58, 2.408, 17.823], [8.009, 2.321, 11.508], [8.254, 5.712, 6.014], [1.588, 1.568, 10.08], [6.946, 0.243, 6.951], [10.703, 9.35, 12.806], [10.56, 9.913, 22.909], [3.556, 3.416, 21.34], [8.805, 5.82, 23.335], [8.809, 2.006, 21.82], [10.554, 3.418, 21.337], [5.307, 2.006, 21.823], [5.257, 6.328, 17.987], [5.311, 10.067, 19.466], [3.557, 8.664, 21.324], [1.808, 11.058, 23.341], [8.853, 2.263, 19.727], [8.811, 11.062, 23.341], [10.558, 6.136, 21.521], [7.059, 9.915, 22.913], [7.057, 11.39, 21.531], [1.81, 7.251, 21.803], [7.045, 10.322, 17.594], [10.611, 2.193, 17.706], [5.305, 11.061, 23.346], [8.513, 7.117, 15.747], [10.563, 8.664, 21.321], [3.559, 4.669, 22.922], [7.058, 4.672, 22.917], [8.806, 3.376, 23.292], [3.548, 3.742, 19.285], [10.556, 4.67, 22.919], [10.56, 11.39, 21.525], [3.732, 5.42, 14.105], [5.39, 1.06, 17.994], [8.53, 6.295, 17.638], [5.31, 3.374, 23.297], [8.734, 6.01, 12.947], [7.023, 8.921, 19.219], [1.808, 2.005, 21.819], [10.557, 3.485, 19.279], [1.905, 7.415, 19.587], [1.808, 8.615, 23.279], [2.005, 6.306, 17.769], [1.808, 5.814, 23.337], [7.238, 3.235, 15.961], [3.62, 7.597, 17.809], [5.304, 7.536, 19.709], [7.058, 6.137, 21.515], [8.811, 8.622, 23.274], [7.053, 3.417, 21.336], [3.56, 6.134, 21.523], [3.587, 8.97, 19.218], [8.809, 7.255, 21.801], [2.197, 6.847, 15.753], [5.31, 5.818, 23.337], [3.633, 4.992, 17.609], [3.558, 9.912, 22.911], [10.074, 10.102, 17.2], [8.752, 0.952, 18.032], [1.804, 3.371, 23.294], [5.325, 4.848, 19.486], [5.47, 1.767, 16.083], [5.324, 2.33, 19.683], [7.06, 8.667, 21.322], [10.542, 6.756, 17.505], [1.629, 4.713, 19.044], [7.147, 2.399, 17.896], [1.84, 2.264, 19.688], [1.351, 4.189, 15.694], [5.312, 8.621, 23.274], [8.629, 7.385, 19.503], [7.06, 3.774, 19.305], [3.558, 11.389, 21.528], [2.702, 3.948, 12.04], [1.858, 10.046, 19.108], [5.309, 7.253, 21.802], [2.024, 1.08, 17.852], [3.998, 2.15, 13.845], [3.765, 10.375, 17.45], [8.697, 10.072, 19.485], [8.947, 4.694, 18.952], [6.055, 4.152, 14.727], [8.981, 4.235, 15.717], [10.503, 8.715, 19.034], [10.469, 6.072, 14.722], [8.517, 1.541, 15.88], [1.694, 9.021, 12.202], [3.521, 3.479, 15.662], [10.6, 2.413, 15.34], [8.83, 9.632, 15.219], [9.631, 2.146, 11.35], [10.309, 10.73, 13.544], [4.97, 6.516, 15.975], [6.891, 7.552, 17.703], [4.779, 3.914, 12.714], [4.075, 10.618, 14.799], [6.58, 6.725, 14.37]]}, "run_times": ["melt and quench of 2 cells with the learned potential PET-MAD, 64 runs (164 atoms): 2,066 to 4,894 s each on 4 vCPUs (AMD EPYC, Intel Xeon).", "r²SCAN relaxation in VASP, 127 runs (164 atoms): 2,316 to 6,812 s each on 16 vCPUs (AMD EPYC, Intel Xeon).", "HSE06 single point in VASP, 4 runs (164 atoms): 1,960 to 2,099 s each on 16 vCPUs (AMD EPYC)."]}